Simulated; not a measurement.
{"formula": "CrHf3Se6", "space_group": "R-3", "property": "orbital make-up of the electronic states", "method": {"name": "r²SCAN, with Löwdin's projections of the states", "program": "our DFT code", "known_error": "In our tests on 61 crystals, our DFT code and VASP agreed within 0.05 eV on a centre and 1 point on a share nine times in ten, but another choice of orbitals often changes a share by 10 to 60% of itself, and typically moves a centre by 0.1 eV, or by 0.3 for an early metal's d and 0.7 for a metal's p."}, "notes": ["Our DFT code projects the states on free atoms' orbitals, made orthogonal by Löwdin's method, and our own script averages over energy, so counts and shares are approximate.", "A shell's centre is the mean energy of the middle 80% of its filled states, over all its element's atoms, and its marks are the means around their 10% and 90% points. Its count includes its share of the bonds, so a formally empty shell has one too.", "Energies are from the Fermi level, and states are counted down to −17 eV. A shell may have gaps between its marks, so its centre is a mean and needn't be a level. Weight in a distant band can pull a mark far out, and the centre too.", "Densities of states are of both spins, and are converged to about 5%, except beside narrow peaks and in dips. Those at the Fermi level are averaged over about 0.1 eV, so beside a steep edge they take in its tail.", "The rest of the states lies in shells that aren't named, such as most elements' outer s, or in no orbital, as between the atoms. Most metals' empty p shells aren't projected on, so their neighbours' counts and shares take in part of that weight.", "These states are calculated without spin–orbit coupling, which would split Hf 5d and Se 4p.", "The remaining notes are on the crystal's structure and ground state.", "Without a U, r²SCAN can turn an insulating sulfide or selenide with moments into a metal, as r²SCAN did GaV₄S₈ in our tests, though most such metals had no gap in HSE06 either.", "r²SCAN can give a metal moments that are too large, or that the real one lacks, and can choose the wrong order.", "r²SCAN puts the magnetic metals Cr, Fe and Co too low in energy beside many of their compounds, so this crystal's energy above the hull may be too high."], "values": {"filled_shells": {"Cr 3d": {"electrons_per_atom": 4.9, "centre_eV": -1.9, "lower_mark_eV": -4.7, "upper_mark_eV": -0.5}, "Hf 5d": {"electrons_per_atom": 2.8, "centre_eV": null, "lower_mark_eV": null, "upper_mark_eV": -0.6}, "Se 4p": {"electrons_per_atom": 4.6, "centre_eV": -4.11, "lower_mark_eV": -5.9, "upper_mark_eV": -2.4}}, "states_at_the_fermi_level_per_eV_per_atom": 0.29, "mean_states_per_eV_per_atom_in_ranges_from_the_fermi_level": {"−1.5 to 0 eV": 0.32, "−0.3 to 0 eV": 0.28, "0 to 0.3 eV": 0.31, "0 to 1.5 eV": 0.48}, "shares_at_the_fermi_level_percent": {"Hf 5d": 64, "Se 4p": 18, "Cr 3d": 12, "the rest": 7}, "states_at_the_fermi_level_per_eV_per_atom_of_its_element": {"Cr 3d": 0.33, "Hf 5d": 0.61, "Se 4p": 0.084}}, "structure": {"cell": {"a": 6.457, "c": 19.231}, "sites": [["Cr", "3a", 0, 0, 0], ["Hf", "3b", 0, 0, 0.5], ["Hf", "6c", 0, 0, 0.1691], ["Se", "18f", 0.0015, 0.3331, 0.5835]], "relaxed_in": "r²SCAN", "starting_structure": "a calculated one from the Alexandria database"}, "ground_state": {"method": "r²SCAN", "program": "our DFT code", "energy_above_hull_meV_per_atom": 43, "magnetic_order": "antiferromagnetic"}, "notes_on_the_results": {"notes": ["Part of Hf 5d lies far down, among the s bands, which pull its lower mark down to −11.1 eV, and can pull its centre too, which comes out at −4.19 eV, so neither is given as a value.", "Within 1.5 eV of the Fermi level the density of states, per eV and atom and averaged over about 0.1 eV, is highest (0.95) at −1.45 eV. It stays above half of that from −1.63 to −1.32 eV, which reaches beyond those 1.5 eV. Unaveraged, it is under 0.002, as in a gap or a very light band, from about −1.23 to −0.78 eV."]}, "run_times": {"this_property": ["Our DFT code, r²SCAN single point with density of states (20 atoms, 7×7×7 k-mesh, 12×12×12 k-mesh for the density of states, spin-polarised): 4.2 min on 16 vCPUs (AMD EPYC)."]}}